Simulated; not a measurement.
{"formula": "V4S9Br4", "space_group": "P4/nmm", "property": "phonon spectrum", "method": {"name": "harmonic phonons by finite displacements in r²SCAN+rVV10", "program": "The DFT code for the forces and phonopy 4.13 for the interpolation, with our own scripts for the force constants and sums", "known_error": "In our tests of r²SCAN on magnetic insulators, mostly with a U, the highest optical frequency at Γ, without any longitudinal shift, was typically 1% from the measured one and at worst 35% (17 crystals), and the entropy, which lacks the spins' part, up to 22% too low (4)."}, "notes": ["The force constants are from frozen waves at 8 distinct wavevectors, on a superlattice that is at least 14 Å across.", "Its magnetic state has less symmetry than its space group, as has any distortion that comes with it, which can split modes, and where it makes two kinds of one named point, the softer is listed.", "The LO–TO splitting is from Born charges and ε∞ found by perturbation theory with PBEsol+U, on the crystal as relaxed in PBEsol+U, with a U of 2.4 eV on V, so the longitudinal modes and the highest frequency are less sure than the rest.", "The sums over the modes are given whether or not the crystal survives to each temperature, and leave out anharmonicity, thermal expansion and the spins' part.", "An instability between the calculated wavevectors could be missed, as could a weak one to a uniform strain.", "The Debye temperature is that of a Debye spectrum with the same mean frequency, and can lie far from the usual one, which rests on the sound waves.", "The dispersion's lines are in the reciprocal axes of the conventional cell, and run from Γ up to the wave that doubles the primitive cell. A point with * is interpolated, which is least sure for the lowest branches, and can make a real mode imaginary. At ζ = 0 the longitudinal modes have their shift for that direction. The moments make some equivalent directions unlike. Each line is only one of those, and its indices don't say which. Only the lowest and the highest modes are listed, and … stands for the rest.", "The remaining notes are on the crystal's structure and ground state.", "Without a U, the gap in r²SCAN+rVV10 of a compound with moments on an open d shell can be several times too narrow.", "r²SCAN+rVV10 can choose the wrong magnetic order, or give one to a crystal that really has none."], "caution": "The crystal's structure or ground state is in some doubt; see the notes after the results.", "values": {"has_imaginary_modes": false, "highest_frequency_cm-1": 581, "optical_frequencies_at_gamma_cm-1": [33, 51, 59, 60, 61, 74, 75, 81, 85, 87, 89, 92, 92, 92, 94, 101, 107, 108, 114, 122, 124, 129, 130, 131, 135, 138, 141, 141, 142, 144, 145, 150, 150, 151, 152, 153, 153, 167, 168, 172, 176, 183, 186, 189, 191, 197, 202, 215, 217, 218, 219, 219, 220, 222, 228, 233, 237, 245, 245, 247, 252, 262, 263, 265, 266, 274, 274, 275, 275, 320, 325, 328, 333, 334, 335, 343, 349, 352, 356, 363, 366, 368, 368, 373, 374, 379, 379, 392, 392, 393, 393, 576, 576, 577, 577, 578, 578, 580, 581], "frequencies_at_zone_boundary_cm-1": {"Z": [18, 18, 42, 44, 46, 63, 64, 67, 68, 69, 75, 82, 86, 90, 91, 91, 92, 94, 96, 112, 113, 115, 120, 127, 129, 129, 130, 138, 138, 139, 139, 141, 143, 146, 148, 149, 150, 151, 151, 152, 164, 165, 173, 177, 184, 186, 189, 194, 196, 202, 214, 216, 216, 220, 221, 221, 221, 229, 233, 237, 244, 245, 248, 253, 261, 263, 264, 267, 274, 274, 274, 275, 322, 328, 328, 333, 334, 335, 343, 350, 352, 357, 363, 366, 367, 368, 373, 374, 379, 379, 392, 392, 392, 394, 576, 577, 577, 578, 578, 578, 580, 581], "X": [20, 20, 37, 37, 55, 55, 64, 64, 65, 65, 79, 79, 88, 88, 89, 89, 92, 92, 97, 97, 122, 122, 126, 126, 129, 129, 136, 136, 138, 138, 142, 142, 145, 145, 147, 147, 151, 151, 153, 153, 165, 165, 178, 178, 182, 182, 191, 191, 201, 201, 217, 217, 218, 218, 219, 219, 225, 225, 236, 236, 245, 245, 250, 250, 262, 262, 267, 267, 274, 274, 275, 275, 322, 322, 330, 330, 336, 336, 346, 346, 354, 354, 364, 364, 368, 368, 373, 373, 380, 380, 392, 392, 392, 392, 576, 576, 577, 577, 579, 579, 580, 580], "A": [26, 26, 48, 48, 54, 54, 57, 57, 59, 59, 74, 74, 91, 91, 95, 95, 99, 99, 112, 112, 116, 116, 118, 118, 130, 130, 134, 134, 139, 139, 139, 139, 145, 145, 146, 146, 148, 148, 151, 151, 163, 163, 175, 175, 188, 188, 191, 191, 200, 200, 217, 217, 218, 218, 219, 219, 225, 225, 234, 234, 248, 248, 250, 250, 262, 262, 266, 266, 274, 274, 275, 275, 325, 325, 330, 330, 336, 336, 348, 348, 354, 354, 365, 365, 368, 368, 373, 373, 379, 379, 392, 392, 392, 392, 576, 576, 577, 577, 579, 579, 580, 580], "R": [33, 33, 42, 42, 58, 58, 60, 60, 62, 62, 83, 83, 85, 85, 90, 90, 93, 93, 101, 101, 118, 118, 126, 126, 130, 130, 135, 135, 136, 136, 142, 142, 143, 143, 145, 145, 152, 152, 152, 152, 162, 162, 180, 180, 183, 183, 192, 192, 200, 200, 216, 216, 217, 217, 220, 220, 226, 226, 236, 236, 245, 245, 251, 251, 262, 262, 266, 266, 274, 274, 274, 274, 325, 325, 330, 330, 336, 336, 347, 347, 355, 355, 364, 364, 368, 368, 373, 373, 379, 379, 392, 392, 393, 393, 577, 577, 577, 577, 579, 579, 580, 580], "M": [36, 36, 38, 38, 53, 53, 54, 54, 58, 58, 72, 72, 90, 90, 92, 92, 99, 99, 110, 110, 118, 118, 119, 119, 130, 130, 135, 135, 138, 138, 142, 142, 145, 145, 149, 149, 149, 149, 151, 151, 165, 165, 174, 174, 187, 187, 191, 191, 200, 200, 216, 216, 219, 219, 220, 220, 225, 225, 234, 234, 247, 247, 252, 252, 262, 262, 266, 266, 275, 275, 275, 275, 323, 323, 330, 330, 335, 335, 347, 347, 354, 354, 365, 365, 368, 368, 373, 373, 379, 379, 392, 392, 393, 393, 576, 576, 577, 577, 579, 579, 580, 580]}, "dispersion_cm-1": {"(ζ, 0, 0)": {"ζ = 0": [0, 0, 0, 33, 51, 59, 60, 61, 74, 75, 81, 85, 87, 90, 91, 92, 92, 94, "…", 577, 578, 579, 580, 581], "ζ = 1/4*": [9, 22, 22, 36, 46, 56, 60, 70, 71, 76, 76, 82, 85, 87, 90, "…", 577, 578, 579, 580, 581], "ζ = 1/2": [20, 20, 37, 37, 55, 55, 64, 64, 65, 65, 79, 79, 88, 88, 89, 89, 92, 92, 97, 97, 122, 122, 126, 126, 129, 129, 136, 136, 138, 138, "…", 392, 392, 576, 576, 577, 577, 579, 579, 580, 580]}, "(ζ, ζ, 0)": {"ζ = 0": [0, 0, 0, 33, 51, 59, 60, 61, 74, 75, 81, 85, 87, 90, 91, 92, 92, "…", 577, 578, 579, 580, 581], "ζ = 1/4*": [15, 22, 35, 40, 47, 50, 63, 64, 68, 69, 76, 78, 84, 89, 90, "…", 577, 578, 579, 580, 580], "ζ = 1/2": [36, 36, 38, 38, 53, 53, 54, 54, 58, 58, 72, 72, 91, 91, 92, 92, 99, 99, 110, 110, 118, 118, 119, 119, 131, 131, 135, 135, 138, 138, "…", 393, 393, 576, 576, 577, 577, 579, 579, 580, 580]}, "(0, 0, ζ)": {"ζ = 0": [0, 0, 0, 33, 51, 59, 60, 61, 74, 75, 81, 85, 87, 89, 91, 92, 92, 94, "…", 577, 578, 578, 580, 581], "ζ = 1/4*": [12, 12, 31, 38, 47, 60, 61, 64, 72, 73, 78, 84, 86, 89, 91, "…", 578, 578, 578, 580, 581], "ζ = 1/2": [18, 18, 42, 44, 46, 63, 64, 67, 68, 69, 75, 82, 86, 90, 91, "…", 578, 578, 579, 580, 581]}}, "density_of_states": {"bin_width_cm-1": 40, "percent_of_modes": [3, 8, 10, 18, 9, 11, 12, 0, 10, 12, 0, 0, 0, 0, 8]}, "mean_frequency_cm-1": 234, "mean_frequency_by_element_cm-1": {"V": 268, "S": 271, "Br": 118}, "debye_temperature_of_the_mean_frequency_K": 450, "widest_gap_cm-1": 181, "branch_groups": [{"branches": 40, "range_cm-1": [0, 156], "kinetic_energy_percent": {"Br": 51, "S": 37, "V": 12}}, {"branches": 10, "range_cm-1": [162, 205], "kinetic_energy_percent": {"S": 46, "Br": 27, "V": 27}}, {"branches": 10, "range_cm-1": [214, 237], "kinetic_energy_percent": {"S": 66, "V": 29}}, {"branches": 4, "range_cm-1": [244, 253], "kinetic_energy_percent": {"S": 76, "V": 19}}, {"branches": 8, "range_cm-1": [261, 280], "kinetic_energy_percent": {"S": 91}}, {"branches": 6, "range_cm-1": [320, 336], "kinetic_energy_percent": {"V": 51, "S": 48}}, {"branches": 12, "range_cm-1": [343, 380], "kinetic_energy_percent": {"V": 53, "S": 47}}, {"branches": 4, "range_cm-1": [392, 395], "kinetic_energy_percent": {"V": 65, "S": 35}}, {"branches": 8, "range_cm-1": [576, 581], "kinetic_energy_percent": {"S": 98}}], "zero_point_energy_meV_per_atom": 43.6, "vibrational_free_energy_meV_per_atom": {"50 K": 43, "100 K": 40, "200 K": 24, "298 K": -1, "600 K": -119, "1000 K": -334}, "vibrational_entropy_J_per_K_mol_atoms": {"50 K": 3.3, "100 K": 9.4, "200 K": 20.6, "298 K": 28.8, "600 K": 45.0, "1000 K": 57.5}, "isochoric_heat_capacity_J_per_K_mol_atoms": {"50 K": 5.6, "100 K": 12.4, "200 K": 19.3, "298 K": 21.9, "600 K": 24.1, "1000 K": 24.6}, "isochoric_specific_heat_at_298_K_J_per_g_K": 0.459, "mean_on_site_force_constant_N_per_m": {"V": 253, "S": 184, "Br": 77}, "rms_displacement_along_one_axis_at_298_K_Å": {"V": 0.113, "S": 0.136, "Br": 0.132}, "rms_displacement_along_one_axis_at_0_K_Å": {"V": 0.044, "S": 0.056, "Br": 0.048}, "rms_displacement_by_axis_at_298_K_Å": {"V": {"c": 0.123, "perpendicular to c": 0.107}, "S": {"c": 0.147, "perpendicular to c": 0.13}, "Br": {"c": 0.126, "perpendicular to c": 0.136}}}, "structure": {"origin_choice": 2, "cell": {"a": 10.92, "c": 7.021}, "sites": [["V", "8j", 0.1111, 0.1111, 0.1252], ["S", "2c", 0.25, 0.25, 0.9777], ["S", "8i", 0.25, 0.0354, 0.3588], ["S", "8i", 0.25, 0.5578, 0.1094], ["Br", "8j", 0.0519, 0.0519, 0.7768]], "relaxed_in": "r²SCAN+rVV10", "starting_structure": "a calculated one from the Materials Project"}, "ground_state": {"method": "r²SCAN+rVV10", "program": "dft", "energy_above_hull_meV_per_atom": 0, "magnetic_order": "antiferromagnetic"}, "notes_on_the_results": {"notes": ["The optical frequencies at Γ are without the shift of the longitudinal modes, which takes none above the highest.", "The zone's boundary is listed only where a wave doubles the cell. The softest mode there has 37% of its kinetic energy on Br, 37% on S and 26% on V, and moves the atoms mostly perpendicular to c.", "The forces are those of its calculated antiferromagnetic order at 0 K.", "The remaining notes are on the crystal's structure and ground state.", "In its magnetic order, a distortion shifts atoms by up to 0.03 Å, which is averaged out in the structure that is given."]}, "run_times": {"this_property": ["r²SCAN+rVV10 single point, 128 runs (spin-polarised): from 71 s (34 atoms, 64 k-points) to 5.0 min (68 atoms, 32 k-points) on 16 vCPUs, summing to 6.3 h.", "PBEsol+U single point, 3 runs (34 atoms, spin-polarised): from 13 s (16 k-points) to 43 s (64 k-points) on 16 vCPUs (AMD EPYC), summing to 72 s.", "PBEsol+U search for the lowest filling of the orbitals (34 atoms, 4 k-points, spin-polarised, light settings): 49 s on 4 vCPUs (AMD EPYC).", "PBEsol+U relaxation, 2 runs (34 atoms, spin-polarised): 33 s (54 k-points, 2 steps) and 50 s (24 k-points, 8 steps) on 16 vCPUs (AMD EPYC).", "PBEsol+U single point with band energies, 3 runs (34 atoms, 54 k-points, spin-polarised): from 60 s (bands at 48 k-points) to 2.5 min (bands at 126 k-points) on 16 vCPUs (AMD EPYC), summing to 5.2 min.", "PBEsol+U DFPT permittivity and Born charges with their ground state (34 atoms, 24 k-points, further k-points of its own for the field's response, spin-polarised): 5.8 min on 16 vCPUs (AMD EPYC).", "phonopy, phonon spectrum and thermal properties from given force constants (34 atoms): 5 s on 4 vCPUs (AMD EPYC).", "phonopy, phonon density of states from given force constants (34 atoms): 3 s on 4 vCPUs (AMD EPYC).", "phonopy, phonon dispersion from given force constants (34 atoms): 2 s on 4 vCPUs (AMD EPYC).", "Together these used 104 vCPU-hours."]}}